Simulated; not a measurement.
{"formula": "Li2Pt3S4", "space_group": "P2_1/c", "property": "relaxed structure and formation energy", "method": {"name": "r²SCAN", "program": "our DFT code", "known_error": "On compounds other than oxides and halides in our tests, it missed measured formation enthalpies by 0.06 eV per atom and volumes by 1.6% on average. Its competing phases and elements may have used any of our builds. Put on one zero, their energies agreed within 0.13 meV per atom in nine of ten, but about one magnetic run in fifty ended in another state."}, "notes": ["A learned potential took the relaxation's first steps, and DFT finished it. No distortion of lower symmetry was looked for, except any that an order of spins or orbitals brings, so the crystal may be unstable against one.", "The values with spin–orbit coupling rest on a further run, with no atom moved. All the others leave it out. In our tests on six compounds, our DFT code and VASP differed by 0.01 eV per atom on average in the coupling's effect on the formation energy.", "The hull is built from a list of measured and predicted phases of these elements, in the same method. Most of those were relaxed by a learned potential and then loosely by DFT, which in a few left the potential's cell as it was.", "In our tests the cohesive energies of 22 transition metals missed by 0.4 eV per atom on average, and a compound carries its elements' errors in proportion.", "A label such as Pt1 counts that element's sites, in the structure's order.", "The formation energy is relative to bcc Li, fcc Pt and orthorhombic S₈.", "Our list of phases has no other structure of this formula, so none was compared.", "The gap in r²SCAN is typically 20 to 30% too narrow, by our tests.", "With spin–orbit coupling a gap in r²SCAN is usually too narrow, so it needn't be nearer the real one than the gap without."], "structure": {"cell": {"a": 4.984, "b": 10.145, "c": 6.175, "beta": 110.09}, "sites": [["Li", "4e", 0.3615, 0.1954, -0.0041], ["Pt", "2a", 0, 0, 0], ["Pt", "4e", 0.2774, 0.6293, 0.0348], ["S", "4e", 0.0495, 0.6909, 0.298], ["S", "4e", 0.4618, 0.5502, 0.7597]], "relaxed_in": "r²SCAN", "before_relaxation": {"source": "a calculated one from the Open Quantum Materials Database", "space_group": "P2_1/c", "cell": {"a": 5.034, "b": 10.14, "c": 6.153, "beta": 110.65}, "sites": [["Li", "4e", 0.3685, 0.1966, 0.0109], ["Pt", "2a", 0, 0, 0], ["Pt", "4e", 0.274, 0.6289, 0.032], ["S", "4e", 0.0442, 0.6909, 0.2926], ["S", "4e", 0.4645, 0.5515, 0.7582]]}}, "values": {"formation_energy_eV_per_atom": -0.828, "energy_above_hull_meV_per_atom": 39, "cohesive_energy_eV_per_atom": 4.39, "band_gap_eV": 1.19, "gap_is_direct": false, "least_direct_gap_eV": 1.26, "density_g_per_cm3": 8.24, "volume_Å3_per_atom": 16.29, "magnetic_order": "none", "formation_energy_with_spin_orbit_eV_per_atom": -0.806, "band_gap_with_spin_orbit_eV": 1.06, "least_direct_gap_with_spin_orbit_eV": 1.18, "dimensions_of_bonding": 3, "is_polar": false, "nearest_neighbours_Å": {"Pt–S": 2.33, "Li–S": 2.5}, "neighbours": {"Li": "6 S at 2.50 to 2.97 Å and 3 Pt (1 at 2.58, 1 at 2.68 and 1 at 2.92 Å) [LiS₆ trigonal prism]", "Pt1": "4 S (2 at 2.36 and 2 at 2.37 Å) and 2 Li at 2.68 Å", "Pt2": "4 S at 2.33 to 2.37 Å and 2 Li at 2.58 and 2.92 Å [PtS₄, flat, with angles of 81 to 173°]", "S1": "3 Pt (2 at 2.36 and 1 at 2.37 Å) and 3 Li (1 at 2.50, 1 at 2.76 and 1 at 2.77 Å)", "S2": "3 Pt (1 at 2.33, 1 at 2.34 and 1 at 2.37 Å) and 3 Li (1 at 2.53, 1 at 2.92 and 1 at 2.97 Å)"}, "shortest_distances_of_other_pairs_Å": {"Li–Li": 3.28, "Pt–Pt": 3.38}, "lowest_mixture_of_other_formulas": [{"formula": "PtS", "space_group": "P4_2/mmc", "share_of_atoms": 0.667, "formation_energy_eV_per_atom": -0.546, "structure_is_from": "the Materials Project"}, {"formula": "Li2S", "space_group": "Fm-3m", "share_of_atoms": 0.333, "formation_energy_eV_per_atom": -1.511, "structure_is_from": "the Materials Project"}], "energy_above_that_mixture_meV_per_atom": 39}, "notes_on_the_results": {"notes": ["Through its 6 S, Li shares edges with 3 Li and 5 Pt, and corners with 6 Li (Li–S–Li 129 to 171°) and 8 Pt. Through its 4 S, Pt1 shares edges with 4 Li, and corners with 4 Li and 8 Pt (Pt–S–Pt 92 to 115°). Through its 4 S, Pt2 shares edges with 3 Li and 1 Pt, and corners with 6 Li and 6 Pt (Pt–S–Pt 92 to 115°).", "The relaxed crystal is itself among the listed phases, one from OQMD.", "No moments survive from a start with parallel spins.", "The band gap is indirect, from a point near k = (0.31, 0, −0.11) to a point near k = (0.12, 0, −0.51). The least direct gap lies at a point near k = (0.12, 0, −0.51). Here k is in the reciprocal axes of the conventional cell."]}, "run_times": {"relaxation_and_ground_state": ["The learned potential PET-MAD, first guess at the structure, which DFT may not use (18 atoms): 10 s on 4 vCPUs (Intel Xeon).", "Our DFT code, r²SCAN single point, 3 runs (18 atoms): from 8 s (24 k-points) to 33 s (144 k-points) on 4 vCPUs (Intel Xeon 6975P-C), summing to 62 s.", "Our DFT code, r²SCAN relaxation (18 atoms, 40 k-points, 6 steps): 26 s on 4 vCPUs (Intel Xeon 6975P-C).", "Our DFT code, r²SCAN single point with band energies, 4 runs (18 atoms, 40 k-points): from 12 s (bands at 11 k-points) to 37 s (bands at 49 k-points) on 4 vCPUs (Intel Xeon), summing to 1.7 min.", "Our DFT code, r²SCAN+SOC single point with band energies, 2 runs (18 atoms, 24 k-points): 11 s (bands at 16 k-points) and 13 s (with a search for the band edges over many further k-points) on 16 vCPUs.", "Together these used 20 vCPU-minutes."]}}